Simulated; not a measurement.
{"formula": "Ga2AlSb3", "space_group": "I-4m2", "property": "point defect", "of": {"defect": "Sb vacancy", "site": ["Sb", "2c", 0, 0.5, 0.25]}, "method": {"name": "DD-RSH-CAM supercell at one k-point, with the atoms held where r²SCAN+rVV10 left them after a search in PBEsol, and corrected for its size", "program": "Our DFT code for the hybrid's energies, with VASP 6.6.1 for the search and the defect's orbitals, our DFT code for the band gap and the permittivities, and pydefect 0.10.1 for the correction", "known_error": "Seven anion vacancies' levels were 0.2 eV from measured ones on average. Those checks against measurement, and any on this hybrid's levels in the notes, took its energies from VASP, and weren't repeated with our DFT code's, which are used here."}, "notes": ["Charges from +3 to −3 were calculated, in a supercell of 54 atoms whose images lie 13.0 Å apart. There, at one mean-value k-point, away from Γ, VASP relaxed 20 defect structures with PBEsol, and then, with r²SCAN+rVV10, the best at each charge that the defect held. A relaxation stops, often at its first step in the second functional, once it is predicted to gain under 4 meV more in the first or 8 meV in the second, and that gain is counted. One that runs out of steps may have up to 50 meV left. The size correction (after Kumagai and Oba) uses a static permittivity of 14.3 to 14.4 by axis. Of two sites it is on the one that is lowest at a charge of +3, by 0.06 eV in PBEsol. Its other charges were started only there, and on another site its levels may differ.", "The remaining notes are on the crystal's structure and ground state.", "Without spin–orbit coupling, a narrow gap in r²SCAN+rVV10 of a compound of Sb, Te, Hg or Tl can be too wide as well as too narrow.", "With spin–orbit coupling a gap in r²SCAN+rVV10 is usually too narrow, so it needn't be nearer the real one than the gap without."], "caution": "Some of these results are doubtful; see the notes after them.", "values": {"host_band_gap_eV": 1.28, "stable_charges": [1, -1, -3], "further_charges_may_be_stable": true, "transition_levels": [{"charges": "+1/-1", "above_valence_band_eV": 0.41, "below_conduction_band_eV": 0.86}, {"charges": "-1/-3", "above_valence_band_eV": null, "below_conduction_band_eV": null}]}, "structure": {"cell": {"a": 4.329, "c": 18.37}, "sites": [["Ga", "4e", 0, 0, 0.3328], ["Al", "2a", 0, 0, 0], ["Sb", "2c", 0, 0.5, 0.25], ["Sb", "4f", 0, 0.5, 0.584]], "relaxed_in": "r²SCAN+rVV10", "starting_structure": "a guess, made by putting other elements into another crystal's structure, and relaxing or resizing it with learned potentials"}, "ground_state": {"method": "r²SCAN+rVV10", "program": "our DFT code", "energy_above_hull_meV_per_atom": 3, "magnetic_order": "none"}, "notes_on_the_results": {"notes": ["VASP then ran DD-RSH-CAM on five of the defect's structures and on the perfect cell, with the atoms held. Those are the states that were stable in r²SCAN or might become so, and the hybrid hasn't tested any other charge. The valence-band top is the perfect cell's highest level, moved by r²SCAN's step from its k-point to the true top, and the gap of 1.3 eV is DD-RSH-CAM's by our DFT code. These values leave out spin–orbit coupling, which narrows the ground state's gap by 0.21 eV. DD-RSH-CAM's share of exact exchange falls from 100% at short range to 8% at long range, which is the inverse of the crystal's electronic permittivity, and is half way between at 0.4 Å. Our DFT code then ran each of VASP's DD-RSH-CAM supercells again, with its own PAW files, starting from VASP's spins, and sought no other spin. The hybrid's energies and forces, the potentials for its size corrections and the perfect cell's levels are all our DFT code's. VASP's runs give only the shapes and heights of the defect's orbitals, which decide whether a state counts, and the atoms' shares of the spin.", "As the Fermi level rises through the gap, the defect's charge seems to go from +1 to −1, then −3. (+1/−1) lies 0.41 eV above the valence-band top and 0.86 eV below the conduction-band bottom. It takes more than one electron at once, but there the charge 0 lies 0.00 eV higher, so near that a negative U isn't shown. A charge between −1 and −3 may be stable too.", "At a charge of +1, its 4 nearest Ga (at first 2.65 Å away) move by up to 0.5 Å outwards and 0.4 Å inwards. At a charge of −1, its 4 nearest Ga (at first 2.65 Å away) move by up to 0.2 Å outwards and 0.8 Å inwards. At a charge of −3, its 4 nearest Ga (at first 2.65 Å away) move about 0.8 Å inwards.", "The study in r²SCAN has these doubts, which the hybrid hasn't tested. A separate search, for the crystal's doping limits, found this defect lower, with a formation energy at the valence-band top of 4.36 eV at a charge of −3, though perhaps on another site. So a stable charge or a level may be missing or wrong here.", "At some charges this defect may have a lower structure than the one that is described here, on this site or another. So the values that this is likeliest to change aren't given, and the others are for the structures that were found."]}, "run_times": {"this_property": ["Our DFT code, r²SCAN DFPT permittivity and Born charges with their ground state (6 atoms, 147 k-points, 1,176-point k-mesh for the density and further k-points of its own for the field's response): 60 s on 16 vCPUs (AMD EPYC).", "Our DFT code, RPA@r²SCAN dielectric matrix at one q-point with its ground state (6 atoms, 9 k-points, 718 empty bands, 150 eV screening cutoff): 21 s on 16 vCPUs (AMD EPYC).", "Our DFT code, DD-RSH-CAM single point (6 atoms, 147 k-points): 75 s on 16 vCPUs (AMD EPYC).", "Our DFT code, DD-RSH-CAM's screened stand-in single point with band energies (6 atoms, 147 k-points, bands at 3 k-points): 96 s on 16 vCPUs (AMD EPYC).", "Our DFT code, r²SCAN single point, 2 runs (6 atoms): 6 s (64 k-points) and 9 s (243 k-points) on 4 vCPUs (AMD EPYC).", "Our DFT code, r²SCAN single point with band energies, 3 runs (6 atoms, 147 k-points): from 7 s (bands at 4 k-points) to 14 s (bands at 92 k-points) on 4 vCPUs (AMD EPYC), summing to 29 s.", "Our DFT code, HSE06 single point with band energies (6 atoms, 147 k-points, bands at 3 k-points): 72 s on 16 vCPUs (AMD EPYC).", "Our DFT code, r²SCAN DFPT Γ-point phonons, permittivity and Born charges with their ground state (6 atoms, 147 k-points, 1,176-point k-mesh for the density and further k-points of its own for the field's response): 53 s on 16 vCPUs (AMD EPYC).", "pydefect, finite-size charge corrections, 30 runs: 1 to 3 s each on 4 vCPUs, summing to 61 s.", "Our DFT code, DD-RSH-CAM single point of a supercell, 6 runs (1 k-point): from 81 s (53 atoms) to 7.2 min (54 atoms) on 4 vCPUs (Intel Xeon), summing to 22 min.", "Its runs, timed or not, include those on the perfect crystal, and the semilocal search for the defect's structures."]}}